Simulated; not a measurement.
{"formula": "MoN2F5", "space_group": "Immm", "property": "refractive index and optical absorption", "method": {"name": "r²SCAN+U+rVV10 by independent particles, moved to HSE06's gap, without excitons, local fields, phonons or spin–orbit coupling", "program": "dft", "known_error": "We have no test on magnets, and in our tests on 54 other crystals with direct gaps over 1.2 eV, it missed the refractive index measured below the gap by 3% on average."}, "notes": ["In a magnet one shift for all transitions is crude, and those within an ion's own shell, which colour many such crystals, are missing. Local fields would lower the index and the absorption most for light polarised perpendicular to its chains.", "The onsets share the error of HSE06's gap. In our one test on a magnet of a 4d or 5d metal HSE06's gap was about 2 eV wider than the measured one, and in 44 magnetic insulators of 3d metals it missed by 0.7 eV on average.", "The remaining notes are on the crystal's structure and ground state.", "r²SCAN+U+rVV10 can choose the wrong magnetic order, or give one to a crystal that really has none.", "A U can give moments to a compound with one d electron that really has none, as it does the metal SrVO₃, and VO₂, whose ions really pair."], "caution": "The crystal's structure or ground state is in some doubt; see the notes after the results.", "values": {"refractive_index_at_long_wavelengths": 1.6, "electronic_permittivity": 2.56, "refractive_index_at_589_nm": 1.67, "refractive_index_at_589_nm_by_polarisation": {"along a": 1.51, "along b": 1.77, "along c": 1.72}, "birefringence_at_long_wavelengths": 0.219, "birefringence_at_589_nm": 0.261, "abbe_number": null, "onset_of_direct_absorption_at_1_per_μm_eV": 2.12, "onset_above_band_gap_eV": 0.14, "onset_of_direct_absorption_at_10_per_μm_eV": 3.77, "direct_absorption_at_589_nm_per_μm": 0, "efficiency_of_an_ideal_solar_cell_0.5_μm_thick_by_direct_absorption_percent": 2.4}, "structure": {"cell": {"a": 4.015, "b": 7.359, "c": 8.681}, "sites": [["Mo", "2a", 0, 0, 0], ["N", "4h", 0, 0.0743, 0.5], ["F", "2b", 0, 0.5, 0.5], ["F", "8l", 0, 0.1715, 0.1548]], "relaxed_in": "r²SCAN+U+rVV10 (U = 2.7 eV on Mo)", "starting_structure": "a calculated one from the Alexandria database"}, "ground_state": {"method": "r²SCAN+U+rVV10", "program": "dft", "energy_above_hull_meV_per_atom": 50, "magnetic_order": "antiferromagnetic"}, "notes_on_the_results": {"notes": ["Every transition is moved up by 0.42 eV, which makes the least direct gap 2.11 eV, as in HSE06. The band gap in HSE06 is 1.98 eV, and without phonons nothing is absorbed between the two.", "The transition across r²SCAN+U+rVV10's least direct gap is forbidden or nearly so: its Kane energy 2|p|²/m is under 0.01 eV. No transition at that point up to 3.0 eV higher has a mean Kane energy of 1 eV.", "Some polarisation reaches 1 per μm at 2.11 eV, and each has done so by 3.73 eV. But they don't all reach it at once until 5.09 eV. By axis, it is first reached at 3.72 eV along a, 2.11 eV along b and 2.11 eV along c.", "Up to 9 eV, the mean ε₂, smoothed by 0.1 eV, has peaks of 0.51 at 3.8 eV, 1.8 at 5.4 eV, 3.4 at 5.9 eV and 2.9 at 6.4 eV.", "The mean index rises by 0.0156 from 656 to 486 nm, for an Abbe number of 42.6, which doesn't count, since the crystal absorbs at or near those wavelengths.", "Sunlight (AM1.5G) offers 15.1 mA/cm² above the band gap of 1.98 eV, of which a film 500 nm thick on a mirror, with no reflection at its front, absorbs 1.6 by direct transitions. With only the radiative loss of a perfect absorber with that gap, a film's efficiency would be 2.4%.", "The remaining notes are on the crystal's structure and ground state.", "The gap in r²SCAN+U+rVV10 may be too narrow, but a U on Mo or W can also open a gap in a crystal that is really a metal."]}, "run_times": {"this_property": ["HSE06 single point with band energies, 2 runs (16 atoms, 45 k-points, bands at 8 k-points, spin-polarised): 30 to 35 s each on 16 vCPUs (AMD EPYC).", "PBEsol+U single point, 2 runs (16 atoms, 9 k-points, spin-polarised): 5 to 7 s each on 4 vCPUs (AMD EPYC).", "PBEsol+U search for the lowest filling of the orbitals (16 atoms, 9 k-points, spin-polarised, light settings): 19 s on 4 vCPUs (AMD EPYC).", "r²SCAN+U+rVV10 single point with independent-particle optics (16 atoms, 180 k-points, 122 bands, k·p interpolation between the k-points, spin-polarised): 58 s on 16 vCPUs (AMD EPYC).", "r²SCAN+U+rVV10 single point with independent-particle optics (16 atoms, 180 k-points, 1 k-point for the optics, 35 empty bands, spin-polarised): 25 s on 16 vCPUs (AMD EPYC).", "Together these used 42 vCPU-minutes."]}}